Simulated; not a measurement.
{"formula": "Sc3Fe2Si3", "space_group": "Cmcm", "property": "surface energy and work function", "of": {"face": "(1 0 0)", "termination": "Sc3Fe2Si3, with Sc3Fe2Si3 at 1.98 Å beneath it as cut"}, "method": {"name": "r²SCAN on a slab", "program": "dft", "known_error": "In our r²SCAN tests on four faces of Fe and Ni, work functions were 0.25 to 1.0 eV too low, and Fe's mean surface energy matched measurement; other magnets' are untested."}, "notes": ["The slab was started in the crystal's magnetic order, and no other was tried at the face.", "The surface stress is rough: in our test on one face of a metal, it went from 0.8 to 1.9 N/m with the mesh and the thickness.", "The moments are sizes, for each element's outermost atoms, however deep those lie. Each is within a sphere whose radius is about 0.4 of its atom's shortest bond, so a change in that bond at the face changes the value by that alone.", "The cut breaks 21.7 Sc–Si (2.77 to 2.94 Å), 12.4 Sc–Fe (2.85 to 3.05 Å), 6.2 Fe–Si (2.29 Å) and 6.2 Sc–Sc (3.43 Å) bonds per nm², for the two new faces together.", "The slab is bare and stoichiometric. A learned potential (PET-OMat) chose its cut and starting positions, from which r²SCAN relaxed it. A reconstruction may have been missed, and no other thickness was tried.", "The remaining notes are on the crystal's structure and ground state.", "r²SCAN puts the magnetic metals Cr, Fe and Co too low in energy beside many of their compounds, so one that has been made can seem unstable, most of all where that element is among its competing phases.", "r²SCAN can give a metal moments that are too large, or that the real one lacks, and can choose the wrong order."], "values": {"surface_energy_J_per_m2": 2.02, "work_function_eV": 4.11, "tensile_surface_stress_averaged_over_directions_N_per_m": 0.8, "outer_atoms_move_out_from_slab_middle_A": {"Si": {"least": -0.1, "greatest": 0.09}, "Sc": {"least": -0.21, "greatest": -0.07}, "Fe": -0.02}, "moment_within_spheres_of_topmost_atoms_μB": {"Fe": 2.49}, "their_moment_within_spheres_in_the_crystal_μB": {"Fe": 1.81}}, "structure": {"cell": {"a": 3.964, "b": 9.935, "c": 13.013}, "sites": [["Sc", "4c", 0, 0.1347, 0.25], ["Sc", "8f", 0, 0.417, 0.1129], ["Fe", "8f", 0, 0.2849, 0.583], ["Si", "4c", 0, 0.8297, 0.25], ["Si", "8f", 0, 0.1137, 0.0403]], "relaxed_in": "r²SCAN", "starting_structure": "a calculated one from the Materials Project", "slab": {"atoms": 96, "thickness_A": 11.9, "surface_cell": {"a": 9.93, "b": 13.01, "gamma": 90.0}}}, "ground_state": {"method": "r²SCAN", "program": "dft", "energy_above_hull_meV_per_atom": 4, "magnetic_order": "antiferromagnetic"}, "run_times": {"this_property": ["The learned potential PET-OMat, first guess at the structure, which DFT may not use (16 atoms): 11 s on 4 vCPUs (Intel Xeon).", "The learned potential PET-OMat, screening and relaxations of candidate slabs, 4 runs: from 35 s (at most 96 atoms, 1 face) to 2.6 min (at most 96 atoms, 13 faces) on 16 vCPUs, summing to 5.7 min.", "r²SCAN relaxation in a fixed cell, 3 runs (spin-polarised, cell with vacuum): from 72 s (16 atoms, 100 k-points, 5 steps) to 8.2 min (96 atoms, 12 k-points, 7 steps) on 16 vCPUs (Intel Xeon), summing to 12 min.", "r²SCAN single point, 6 runs (spin-polarised): from 47 s (16 atoms, 980 k-points) to 14 min (96 atoms, 30 k-points, cell with vacuum) on 16 vCPUs, summing to 24 min.", "Together these used 11 vCPU-hours.", "These runs were for 3 cuts of its faces together."]}}